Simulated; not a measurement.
{"material": "amorphous SiO₂/largely crystalline HfO₂ with an oxide layer of 75% Sr and 25% Te", "family": "dipole layers between amorphous silica and largely crystalline hafnia", "design": {"dopant": "Te", "codopant": "Sr", "share": 75}, "added_cations_1e14_per_cm2": {"Sr": 5.44, "Te": 1.81}, "method": "Learned potentials made this structure. NEP89 quenched the two films, and PET-MAD relaxed them, and then, with every mass set to 25 u, melted the middle of the stack at 5000 K, held it at 3200 K for 4.5 ps, cooled it to 1400 K in 9 ps and then to 100 K, and relaxed it. r²SCAN at 500 eV (PAW, Γ point, dipole correction) then relaxed it for up to 12 steps, towards 0.12 eV/Å. Atoms tagged 0 stayed where the potentials put them, and those tagged 2 moved as one body. The undoped stacks' and crystalline oxides' values were calculated beforehand in the DFT code, with the same PAW files. A threshold shift is the vacuum step of a blank, which is the same stack with a layer of HfO₂, less this stack's.", "check_against_measurements": "This method missed its check: for six elements, differences between mean shifts were 0.32 V off, where 0.25 was allowed and predicting no change gives 0.44. That supports a large change's direction, and not its size. The other quantities are unchecked. Measured with Sr alone, in other stacks: the most negative of five caps of unknown dose (Kirsch et al., Applied Physics Letters, 2008), whose shifts were 0.25 to 0.6 V in size (Sivasubramani et al., VLSI Symposium 2007). No measured shift was compared for Te.", "limits": "There is no silicon channel, gate metal or fixed charge, and the layer was put at the interface by hand. The potentials have no explicit long-range electrostatics. PET-MAD's energies favour large dipoles more than r²SCAN's do, so it probably exaggerates differences between layers. The slab's free faces can set its gap. The melt's height is fixed by an assumed volume for each oxide, which the added thickness mostly repeats.", "note": "This is one small glass. Its step scatters from glass to glass by 0.6 to 1.2 V, depending on the layer, so only the mean of many is a prediction. A state's shares are as the DFT code divides it among the atoms, and another division would give other shares.", "zero_of_the_shifts": "The blank only adds HfO₂ to HfO₂, which should shift nothing, yet its vacuum step lies 0.26 ± 0.05 V from that of the stack with no layer, for an unknown cause. So the zero of these shifts is unsure by about that much, and those from the blank were mostly more negative than the measured ones.", "threshold_shift_of_all_cells_V": {"mean": -1.175, "standard_error": 0.09, "cells": 128, "mean_from_the_stack_with_no_layer": -0.911}, "r2SCAN": {"vacuum_step_hafnia_less_silica_eV": 0.786, "slab_gap_eV": 2.848, "highest_filled_state_shares": {"O": 0.95, "Si": 0.0, "Hf": 0.05, "Sr": 0.01, "Te": 0.0}, "lowest_empty_state_shares": {"O": 0.47, "Si": 0.04, "Hf": 0.01, "Sr": 0.02, "Te": 0.46}, "threshold_shift_V": -2.785, "largest_force_left_eV_per_angstrom": 1.009, "dopants": {"Sr": {"effective_coordination_number": 5.6, "oxygen_bond_angstrom": 2.5, "share_of_its_oxygens_on_Si": 0.12, "share_of_its_oxygens_on_Hf": 0.81}, "Te": {"effective_coordination_number": 2.9, "oxygen_bond_angstrom": 1.867, "share_of_its_oxygens_on_Si": 0.17, "share_of_its_oxygens_on_Hf": 0.5}}, "Si_O_Si_bridges": 47, "oxygens_on_one_Si": 2, "O_O_bonds": 0}, "HSE06_on_that_structure": {"vacuum_step_hafnia_less_silica_eV": 0.764, "slab_gap_eV": 3.886}, "structure_from_the_learned_potentials": {"cell_angstrom": [10.5, 10.5, 29.0], "elements": "O O O O Si O O Si O O O Si O O Si O O Si O O O O O O O O O O Si O Si O Si O O Si O Si O O O O Si O Si O O Si O O Si Si Si O O Si O O O O O Si Si O Si Si O Si Si Si O O O O O O O O O O O Hf Hf O Hf Hf O O O O O O O O O O O O O Hf O Hf O Hf O O O Hf O O O O Hf O O O O O Hf O Hf O Hf Hf Hf Hf Hf Hf Hf Hf O O O Hf Hf O O Hf O O O Hf O Hf Sr O O O O Sr O Sr O O Sr O O Sr Te Te O Sr", "tags": "101111010100111100110011010010011000100010010101010101110000000101001001112111112221212111222121222222121211122211112212112111112122122222221112111111111111111111", "positions_angstrom": [[1.194, 1.843, 9.797], [8.316, 8.392, 5.24], [3.954, 4.023, 11.424], [0.724, 0.132, 11.81], [1.135, 1.675, 11.418], [8.745, 4.602, 12.251], [6.318, 6.711, 5.061], [3.998, 2.406, 11.287], [1.421, 1.264, 5.315], [6.443, 0.602, 10.025], [6.534, 1.057, 5.74], [5.37, 5.598, 5.753], [4.439, 9.417, 10.124], [4.54, 5.161, 9.304], [8.888, 7.562, 10.65], [0.046, 2.728, 11.935], [9.181, 1.003, 5.381], [1.27, 0.757, 8.612], [6.972, 0.028, 12.574], [7.981, 2.208, 11.406], [0.269, 9.429, 5.516], [5.67, 9.144, 5.548], [8.027, 7.106, 11.955], [3.224, 7.409, 8.939], [2.613, 5.385, 7.356], [6.297, 5.185, 11.443], [7.86, 4.992, 7.917], [8.038, 2.604, 7.098], [4.792, 5.324, 10.886], [3.978, 0.631, 5.516], [2.709, 4.539, 5.972], [9.269, 6.287, 9.754], [3.592, 8.051, 10.386], [3.137, 3.019, 6.269], [5.168, 0.045, 7.813], [8.206, 8.943, 8.14], [1.134, 9.804, 9.36], [0.126, 0.5, 5.899], [1.202, 4.577, 5.38], [2.591, 0.856, 7.685], [2.184, 5.37, 18.276], [9.595, 8.329, 7.562], [6.825, 8.054, 5.822], [4.289, 6.848, 11.263], [2.78, 1.459, 6.184], [4.088, 1.599, 9.854], [8.992, 4.563, 5.578], [7.468, 5.628, 12.514], [10.44, 6.802, 5.587], [2.622, 1.931, 12.023], [10.389, 5.257, 6.06], [0.956, 9.295, 10.885], [3.793, 6.082, 8.197], [10.206, 8.332, 11.259], [9.362, 3.712, 9.791], [6.736, 1.226, 11.48], [3.939, 5.173, 5.084], [8.042, 10.459, 7.575], [7.034, 8.044, 7.451], [0.086, 0.824, 7.511], [4.993, 6.322, 7.154], [9.786, 8.22, 5.946], [7.77, 4.099, 6.568], [8.156, 8.709, 9.743], [9.235, 4.966, 8.787], [4.982, 0.278, 9.39], [6.305, 4.276, 5.909], [5.329, 0.082, 6.19], [9.147, 3.324, 11.354], [7.97, 1.132, 6.463], [10.423, 5.112, 7.695], [2.297, 8.482, 11.262], [2.046, 7.077, 20.136], [9.939, 3.606, 20.286], [5.813, 7.077, 23.885], [10.042, 7.078, 20.234], [7.334, 5.055, 18.037], [8.359, 3.218, 16.405], [2.264, 8.515, 18.05], [9.946, 0.068, 20.286], [8.575, 1.826, 22.122], [1.855, 8.822, 23.511], [4.442, 0.074, 22.412], [7.529, 9.335, 18.77], [9.689, 3.576, 22.412], [6.134, 5.306, 19.767], [5.853, 5.32, 21.929], [4.74, 5.338, 18.237], [7.549, 1.595, 18.495], [7.136, 6.989, 19.978], [8.254, 7.072, 23.937], [3.003, 0.073, 23.935], [3.326, 5.324, 22.123], [9.152, 1.463, 14.216], [0.562, 7.075, 23.883], [1.985, 3.587, 20.066], [5.813, 3.573, 23.886], [0.605, 8.822, 21.926], [3.003, 3.573, 23.939], [1.854, 5.323, 23.511], [8.254, 0.073, 23.935], [7.107, 8.822, 23.512], [4.954, 2.357, 18.035], [1.855, 1.821, 23.511], [4.882, 8.407, 18.18], [0.603, 5.324, 21.925], [2.216, 2.041, 18.017], [0.968, 8.791, 19.846], [4.647, 6.988, 20.326], [3.326, 1.825, 22.122], [8.577, 8.823, 22.122], [8.574, 5.324, 22.121], [8.982, 0.108, 18.499], [7.242, 3.588, 20.088], [10.002, 5.079, 18.136], [1.998, 0.056, 19.89], [8.254, 3.575, 23.938], [5.853, 1.815, 21.929], [3.461, 6.961, 18.67], [0.603, 1.814, 21.927], [3.342, 3.665, 18.516], [5.118, 0.117, 20.125], [7.106, 1.822, 23.513], [5.998, 8.653, 19.801], [7.971, 1.438, 15.664], [0.734, 5.345, 19.772], [0.991, 1.829, 19.795], [8.691, 3.554, 18.588], [4.44, 3.574, 22.415], [5.962, 1.995, 19.743], [3.003, 7.073, 23.936], [5.854, 8.821, 21.928], [10.33, 8.967, 18.138], [9.692, 0.074, 22.41], [7.106, 5.323, 23.513], [3.326, 8.823, 22.122], [0.563, 3.575, 23.881], [4.441, 7.075, 22.412], [5.813, 0.074, 23.884], [0.562, 0.074, 23.883], [9.86, 7.541, 15.658], [0.977, 8.348, 16.454], [4.641, 3.584, 20.255], [9.691, 7.074, 22.41], [0.734, 1.789, 16.039], [10.123, 1.925, 18.298], [1.25, 9.916, 15.398], [7.083, 9.717, 15.109], [5.962, 1.611, 14.902], [3.658, 0.068, 18.074], [3.472, 4.017, 16.175], [8.632, 7.167, 18.17], [9.179, 0.152, 16.496], [2.294, 6.782, 15.851], [9.31, 5.226, 15.343], [7.126, 5.563, 14.054], [0.945, 4.214, 15.024], [9.515, 9.528, 14.088], [2.566, 5.129, 14.97], [5.728, 10.424, 14.089], [5.357, 1.922, 12.053], [5.929, 4.201, 16.287]]}, "structure_after_r2SCAN": {"cell_angstrom": [10.5, 10.5, 29.0], "elements": "O O O O Si O O Si O O O Si O O Si O O Si O O O O O O O O O O Si O Si O Si O O Si O Si O O O O Si O Si O O Si O O Si Si Si O O Si O O O O O Si Si O Si Si O Si Si Si O O O O O O O O O O O Hf Hf O Hf Hf O O O O O O O O O O O O O Hf O Hf O Hf O O O Hf O O O O Hf O O O O O Hf O Hf O Hf Hf Hf Hf Hf Hf Hf Hf O O O Hf Hf O O Hf O O O Hf O Hf Sr O O O O Sr O Sr O O Sr O O Sr Te Te O Sr", "tags": "101111010100111100110011010010011000100010010101010101110000000101001001112111112221212111222121222222121211122211112212112111112122122222221112111111111111111111", "positions_angstrom": [[1.22, 1.857, 9.775], [8.316, 8.392, 5.24], [4.051, 3.982, 11.43], [0.764, 0.138, 11.754], [1.189, 1.69, 11.397], [8.748, 4.572, 12.197], [6.318, 6.711, 5.061], [4.089, 2.358, 11.334], [1.421, 1.264, 5.315], [6.468, 0.508, 10.098], [6.534, 1.057, 5.74], [5.37, 5.598, 5.753], [4.475, 9.37, 10.104], [4.511, 5.127, 9.282], [8.934, 7.584, 10.6], [0.06, 2.692, 11.93], [9.181, 1.003, 5.381], [1.27, 0.757, 8.612], [7.057, -0.114, 12.597], [8.005, 2.135, 11.236], [0.269, 9.429, 5.516], [5.67, 9.144, 5.548], [8.067, 7.11, 11.858], [3.232, 7.403, 8.933], [2.613, 5.385, 7.356], [6.365, 5.179, 11.315], [7.86, 4.992, 7.917], [8.038, 2.604, 7.098], [4.834, 5.288, 10.852], [3.978, 0.631, 5.516], [2.709, 4.539, 5.972], [9.289, 6.316, 9.688], [3.63, 8.023, 10.386], [3.137, 3.019, 6.269], [5.168, 0.045, 7.813], [8.206, 8.943, 8.14], [1.179, 9.796, 9.332], [0.126, 0.5, 5.899], [1.202, 4.577, 5.38], [2.591, 0.856, 7.685], [2.714, 5.999, 17.841], [9.595, 8.329, 7.562], [6.825, 8.054, 5.822], [4.321, 6.807, 11.237], [2.78, 1.459, 6.184], [4.138, 1.558, 9.888], [8.992, 4.563, 5.578], [7.517, 5.65, 12.393], [10.44, 6.802, 5.587], [2.662, 1.942, 12.011], [10.389, 5.257, 6.06], [1.011, 9.286, 10.858], [3.793, 6.082, 8.197], [10.27, 8.318, 11.176], [9.408, 3.72, 9.784], [6.796, 1.128, 11.577], [3.939, 5.173, 5.084], [8.042, 10.459, 7.575], [7.034, 8.044, 7.451], [0.086, 0.824, 7.511], [4.993, 6.322, 7.154], [9.786, 8.22, 5.946], [7.77, 4.099, 6.568], [8.18, 8.739, 9.729], [9.235, 4.966, 8.787], [5.033, 0.244, 9.42], [6.305, 4.276, 5.909], [5.329, 0.082, 6.19], [9.144, 3.268, 11.342], [7.97, 1.132, 6.463], [10.423, 5.112, 7.695], [2.34, 8.47, 11.256], [2.613, 7.715, 19.708], [10.5, 4.228, 19.849], [6.397, 7.696, 23.458], [10.612, 7.699, 19.769], [7.892, 5.708, 17.641], [8.757, 3.774, 16.021], [2.81, 9.131, 17.565], [10.523, 0.677, 19.87], [9.16, 2.444, 21.695], [2.44, 9.441, 23.084], [5.026, 0.693, 21.985], [8.071, 9.948, 18.356], [10.273, 4.195, 21.985], [6.688, 5.947, 19.367], [6.438, 5.939, 21.502], [5.264, 5.973, 17.835], [8.06, 2.163, 18.054], [7.685, 7.625, 19.566], [8.839, 7.691, 23.51], [3.587, 0.692, 23.508], [3.911, 5.943, 21.696], [8.526, 1.816, 13.884], [1.146, 7.694, 23.456], [2.545, 4.202, 19.635], [6.397, 4.192, 23.46], [1.189, 9.441, 21.499], [3.588, 4.192, 23.512], [2.439, 5.942, 23.084], [8.838, 0.692, 23.508], [7.692, 9.441, 23.085], [5.54, 3.018, 17.565], [2.44, 2.44, 23.084], [5.435, 9.014, 17.72], [1.188, 5.943, 21.498], [2.751, 2.674, 17.566], [1.533, 9.413, 19.418], [5.206, 7.622, 19.888], [3.91, 2.444, 21.696], [9.162, 9.442, 21.695], [9.159, 5.943, 21.694], [9.539, 0.69, 18.129], [7.791, 4.195, 19.661], [10.54, 5.654, 17.679], [2.56, 0.678, 19.426], [8.838, 4.194, 23.512], [6.438, 2.434, 21.502], [3.999, 7.594, 18.244], [1.187, 2.433, 21.5], [3.867, 4.292, 18.091], [5.666, 0.74, 19.672], [7.69, 2.44, 23.086], [6.528, 9.28, 19.377], [8.012, 1.972, 15.655], [1.275, 5.966, 19.34], [1.551, 2.437, 19.383], [9.219, 4.162, 18.185], [5.025, 4.194, 21.988], [6.494, 2.622, 19.326], [3.588, 7.692, 23.51], [6.438, 9.44, 21.502], [10.873, 9.626, 17.681], [10.276, 0.693, 21.983], [7.69, 5.942, 23.086], [3.91, 9.442, 21.695], [1.147, 4.194, 23.454], [5.025, 7.694, 21.985], [6.398, 0.693, 23.458], [1.146, 0.693, 23.456], [10.374, 8.095, 15.319], [1.504, 8.95, 16.005], [5.19, 4.196, 19.814], [10.276, 7.693, 21.983], [1.18, 2.435, 15.726], [10.64, 2.516, 17.895], [1.6, 10.554, 14.977], [7.616, 9.074, 14.931], [6.104, 0.934, 15.284], [4.241, 0.711, 17.562], [3.925, 4.656, 15.721], [9.167, 7.804, 17.762], [9.514, 0.813, 16.079], [2.795, 7.386, 15.296], [9.724, 5.807, 15.096], [7.152, 5.746, 13.915], [1.359, 4.827, 14.645], [9.692, 10.119, 13.964], [2.998, 5.699, 14.486], [6.144, 9.835, 14.275], [5.429, 1.875, 12.109], [6.371, 4.966, 15.968]]}, "run_times": ["melt and quench of 2 cells with the learned potential PET-MAD, 64 runs (162 atoms): 2,706 to 5,179 s each on 4 vCPUs (AMD EPYC, Intel Xeon).", "r²SCAN relaxation, 128 runs (162 atoms): 121 to 1,333 s each on 16 vCPUs (AMD EPYC, Intel Xeon).", "HSE06 single point, 4 runs (162 atoms): 609 to 1,243 s each on 16 vCPUs (AMD EPYC, Intel Xeon)."]}